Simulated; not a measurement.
{"material": "amorphous SiO₂/largely crystalline HfO₂ with an oxide layer of 75% Gd and 25% Zr", "family": "dipole layers between amorphous silica and largely crystalline hafnia", "design": {"dopant": "Zr", "codopant": "Gd", "share": 75}, "added_cations_1e14_per_cm2": {"Gd": 5.44, "Zr": 1.81}, "method": "Learned potentials made this structure. NEP89 quenched the two films, and PET-MAD relaxed them, and then, with every mass set to 25 u, melted the middle of the stack at 5000 K, held it at 3200 K for 4.5 ps, cooled it to 1400 K in 9 ps and then to 100 K, and relaxed it. r²SCAN in VASP at 420 eV (PAW, Γ point, dipole correction) then relaxed it for up to 12 steps, towards 0.12 eV/Å. Atoms tagged 0 stayed where the potentials put them, and those tagged 2 moved as one body. A threshold shift is the vacuum step of a blank, which is the same stack with a layer of HfO₂, less this stack's. The learned potential is poor for open 4f shells, so it melted Y in place of Gd, and only the DFT relaxation tells the two apart. There Gd is trivalent, with its 4f electrons held in the core, so their levels are left out of the gap. Our DFT code has no PAW file of Eu, Gd or Yb with 4f in the core, so VASP calculated these cells. The undoped ones are our DFT code's.", "check_against_measurements": "This method missed its check: for six elements, differences between mean shifts were 0.32 V off, where 0.25 was allowed and predicting no change gives 0.44. That supports a large change's direction, and not its size. The other quantities are unchecked. Measured with Gd alone, in other stacks: about −0.35 V from a cap of unknown dose, though +0.11 V without the gate's silicon overlayer (Caraveo-Frescas et al., Applied Physics Letters, 2012). No measured shift was compared for Zr.", "limits": "There is no silicon channel, gate metal or fixed charge, and the layer was put at the interface by hand. The potentials have no explicit long-range electrostatics. PET-MAD's energies favour large dipoles more than r²SCAN's do, so it probably exaggerates differences between layers. The slab's free faces can set its gap. The melt's height is fixed by an assumed volume for each oxide, which the added thickness mostly repeats.", "note": "This is one small glass. Its step scatters from glass to glass by 0.6 to 1.2 V, depending on the layer, so only the mean of many is a prediction. A state's shares are of its weight inside VASP's PAW spheres, and another division would give other shares.", "zero_of_the_shifts": "The blank only adds HfO₂ to HfO₂, which should shift nothing, yet its vacuum step lies 0.26 ± 0.05 V from that of the stack with no layer, for an unknown cause. So the zero of these shifts is unsure by about that much, and those from the blank were mostly more negative than the measured ones. This layer's mean shift is negative from the blank and positive from the stack with no layer, so the calculation doesn't show which way it moves a threshold.", "threshold_shift_of_all_cells_V": {"mean": -0.244, "standard_error": 0.07, "cells": 128, "mean_from_the_stack_with_no_layer": 0.021}, "r2SCAN": {"vacuum_step_hafnia_less_silica_eV": -1.937, "slab_gap_eV": 3.716, "highest_filled_state_shares": {"O": 0.96, "Si": 0.01, "Hf": 0.0, "Gd": 0.03, "Zr": 0.0}, "lowest_empty_state_shares": {"O": 0.17, "Si": 0.0, "Hf": 0.52, "Gd": 0.05, "Zr": 0.25}, "threshold_shift_V": 0.708, "largest_force_left_eV_per_angstrom": 0.14, "dopants": {"Gd": {"effective_coordination_number": 4.98, "oxygen_bond_angstrom": 2.269, "share_of_its_oxygens_on_Si": 0.59, "share_of_its_oxygens_on_Hf": 0.41}, "Zr": {"effective_coordination_number": 5.29, "oxygen_bond_angstrom": 2.077, "share_of_its_oxygens_on_Si": 0.27, "share_of_its_oxygens_on_Hf": 0.82}}, "Si_O_Si_bridges": 41, "oxygens_on_one_Si": 14, "O_O_bonds": 0}, "structure_from_the_learned_potentials": {"cell_angstrom": [10.5, 10.5, 29.0], "elements": "O Si O O Si Si O O O O O Si O Si O Si O O Si O O O O Si Si O Si O Si O Si O O O Si Si O O Si O O O Si O Si O Si Si Si O O O Si Si O O O Si O O O O O O O Si O O O O O O O O O Hf Hf O O O O O O O O Hf O O O O O O O Hf O O O O O O Hf Hf O O O O Hf O Hf Hf O O O Hf Hf O O O O Hf O O O Hf O Hf O O O Hf Hf Hf O Hf O Hf O Hf Hf Hf Hf O O Hf Gd O Gd O O O Gd O O Gd O Zr O O O O O Gd Zr Gd O", "tags": "100000110010011000101101101111001010101110010001001100001110001000001010212211122222122112221212211112211111122111121221112122222222221111221111111111111111111111111", "positions_angstrom": [[8.27, 9.432, 9.509], [5.124, 1.172, 6.114], [5.323, 3.706, 8.452], [8.865, 1.651, 5.817], [7.66, 2.62, 6.336], [10.136, 1.412, 6.787], [10.024, 3.454, 13.252], [3.586, 0.048, 10.629], [8.237, 4.099, 6.083], [4.528, 6.225, 8.458], [9.618, 9.935, 11.8], [8.641, 9.618, 7.944], [7.549, 8.554, 5.092], [3.032, 10.194, 12.149], [3.662, 3.225, 11.895], [0.167, 6.698, 8.478], [8.772, 8.165, 7.242], [3.753, 8.69, 8.919], [2.772, 9.901, 9.312], [9.89, 0.076, 7.665], [3.242, 3.259, 14.407], [1.508, 0.266, 12.218], [0.75, 8.021, 7.682], [9.662, 7.01, 11.475], [0.397, 10.407, 11.022], [2.434, 0.303, 7.977], [7.252, 8.688, 10.542], [8.145, 7.667, 11.491], [2.523, 3.764, 10.86], [3.333, 4.701, 9.876], [5.025, 7.752, 8.502], [9.002, 6.321, 5.273], [6.176, 1.833, 10.153], [10.246, 2.674, 7.815], [10.266, 4.194, 11.841], [6.013, 2.256, 8.648], [3.2, 8.667, 12.708], [3.163, 4.462, 7.054], [0.178, 2.529, 9.439], [1.376, 4.521, 11.743], [6.516, 9.488, 11.751], [3.552, 1.296, 5.733], [1.809, 5.321, 6.752], [1.983, 1.865, 16.464], [9.44, 5.14, 6.302], [1.423, 5.681, 8.305], [2.34, 0.419, 6.368], [9.791, 6.176, 16.481], [8.935, 7.883, 5.633], [7.305, 10.165, 7.219], [1.361, 9.478, 10.03], [5.187, 1.156, 15.797], [4.047, 4.688, 8.446], [1.264, 8.144, 6.132], [5.156, 1.198, 7.752], [0.493, 4.634, 6.032], [6.166, 7.892, 9.647], [4.37, 3.86, 13.279], [9.848, 3.534, 10.402], [9.471, 5.82, 7.779], [0.996, 1.225, 5.962], [10.416, 8.448, 5.229], [9.322, 5.49, 11.887], [2.024, 6.709, 5.886], [6.22, 2.295, 5.624], [6.49, 9.203, 6.171], [7.465, 2.416, 7.94], [5.609, 8.139, 7.026], [10.272, 7.071, 9.976], [2.268, 9.375, 5.845], [1.764, 2.747, 9.827], [5.518, 10.246, 5.436], [4.359, 5.036, 23.858], [10.018, 1.906, 15.314], [6.843, 10.285, 22.09], [8.318, 3.285, 23.477], [6.113, 1.573, 17.455], [7.378, 7.146, 19.211], [0.375, 6.508, 15.37], [1.593, 3.282, 22.092], [4.361, 8.534, 23.855], [6.84, 3.286, 22.095], [9.566, 3.294, 21.89], [4.361, 1.535, 23.855], [5.748, 5.248, 16.222], [5.728, 5.036, 22.385], [4.318, 10.287, 21.898], [2.693, 3.426, 19.49], [3.526, 6.026, 18.746], [1.593, 6.782, 22.094], [1.919, 1.53, 23.905], [9.613, 1.537, 23.844], [5.947, 10.14, 18.064], [0.48, 5.032, 22.377], [7.619, 0.882, 13.446], [7.173, 8.536, 23.906], [1.918, 5.03, 23.907], [5.582, 1.549, 20.323], [5.278, 7.48, 17.637], [8.551, 9.494, 17.872], [9.576, 10.34, 19.366], [0.483, 8.531, 22.374], [4.315, 6.787, 21.899], [8.439, 4.678, 18.955], [5.615, 4.996, 20.312], [0.236, 5.112, 20.25], [4.673, 3.271, 19.769], [4.522, 5.466, 13.338], [7.038, 8.439, 17.079], [0.483, 1.531, 22.374], [7.174, 1.534, 23.905], [2.113, 10.182, 15.092], [5.324, 8.634, 20.311], [4.582, 10.401, 19.67], [0.379, 0.299, 15.941], [1.919, 8.533, 23.905], [10.172, 8.466, 20.058], [6.842, 6.785, 22.095], [1.596, 10.283, 22.089], [4.028, 6.078, 16.666], [10.013, 9.331, 14.964], [5.995, 3.484, 18.256], [9.612, 5.038, 23.851], [9.552, 3.135, 19.697], [9.613, 8.534, 23.846], [8.319, 6.783, 23.478], [4.313, 3.29, 21.9], [9.566, 6.786, 21.89], [7.171, 5.035, 23.908], [3.064, 3.281, 23.484], [8.319, 10.284, 23.475], [5.73, 1.534, 22.383], [9.569, 10.286, 21.89], [3.066, 10.281, 23.481], [0.439, 0.252, 17.942], [7.4, 4.559, 17.166], [4.161, 1.693, 18.314], [5.357, 6.837, 19.571], [3.065, 6.781, 23.484], [5.731, 8.536, 22.383], [1.948, 1.63, 18.582], [8.424, 1.575, 19.206], [2.308, 4.892, 16.736], [9.284, 6.682, 19.71], [4.904, 7.567, 13.722], [0.069, 7.636, 12.617], [5.882, 1.172, 12.081], [9.35, 4.6, 16.16], [0.47, 3.317, 18.214], [0.419, 1.532, 20.19], [8.151, 2.692, 14.271], [0.002, 6.352, 17.987], [2.681, 10.442, 19.396], [8.382, 9.37, 13.412], [10.394, 1.073, 10.027], [1.661, 5.011, 18.664], [5.803, 3.071, 13.392], [8.266, 6.745, 16.69], [6.646, 8.512, 15.08], [3.447, 7.335, 15.265], [3.975, 0.589, 13.149], [1.364, 8.132, 14.231], [3.442, 1.297, 15.041], [0.862, 3.685, 15.408], [7.45, 2.714, 16.363]]}, "structure_after_r2SCAN": {"cell_angstrom": [10.5, 10.5, 29.0], "elements": "O Si O O Si Si O O O O O Si O Si O Si O O Si O O O O Si Si O Si O Si O Si O O O Si Si O O Si O O O Si O Si O Si Si Si O O O Si Si O O O Si O O O O O O O Si O O O O O O O O O Hf Hf O O O O O O O O Hf O O O O O O O Hf O O O O O O Hf Hf O O O O Hf O Hf Hf O O O Hf Hf O O O O Hf O O O Hf O Hf O O O Hf Hf Hf O Hf O Hf O Hf Hf Hf Hf O O Hf Gd O Gd O O O Gd O O Gd O Zr O O O O O Gd Zr Gd O", "tags": "100000110010011000101101101111001010101110010001001100001110001000001010212211122222122112221212211112211111122111121221112122222222221111221111111111111111111111111", "positions_angstrom": [[8.248, 9.425, 9.503], [5.124, 1.172, 6.114], [5.323, 3.706, 8.452], [8.865, 1.651, 5.817], [7.66, 2.62, 6.336], [10.136, 1.412, 6.787], [9.958, 3.423, 13.134], [3.542, 0.08, 10.642], [8.237, 4.099, 6.083], [4.528, 6.225, 8.458], [9.561, 9.879, 11.778], [8.641, 9.618, 7.944], [7.549, 8.554, 5.092], [2.932, 10.231, 12.151], [3.6, 3.105, 11.846], [0.167, 6.698, 8.478], [8.772, 8.165, 7.242], [3.753, 8.69, 8.919], [2.759, 9.902, 9.311], [9.89, 0.076, 7.665], [3.23, 3.223, 14.377], [1.414, 0.313, 12.199], [0.75, 8.021, 7.682], [9.627, 7.014, 11.433], [0.324, 10.396, 11.003], [2.434, 0.303, 7.977], [7.228, 8.667, 10.518], [8.107, 7.652, 11.478], [2.492, 3.71, 10.819], [3.317, 4.667, 9.867], [5.025, 7.752, 8.502], [9.002, 6.321, 5.273], [6.189, 1.818, 10.142], [10.246, 2.674, 7.815], [10.229, 4.203, 11.757], [6.013, 2.256, 8.648], [3.095, 8.682, 12.616], [3.163, 4.462, 7.054], [0.137, 2.511, 9.419], [1.349, 4.486, 11.697], [6.416, 9.426, 11.705], [3.552, 1.296, 5.733], [1.809, 5.321, 6.752], [1.73, 1.884, 16.304], [9.44, 5.14, 6.302], [1.423, 5.681, 8.305], [2.34, 0.419, 6.368], [9.485, 6.145, 16.204], [8.935, 7.883, 5.633], [7.305, 10.165, 7.219], [1.333, 9.501, 10.018], [5.218, 1.133, 15.702], [4.047, 4.688, 8.446], [1.264, 8.144, 6.132], [5.156, 1.198, 7.752], [0.493, 4.634, 6.032], [6.171, 7.846, 9.628], [4.296, 3.806, 13.208], [9.811, 3.567, 10.322], [9.471, 5.82, 7.779], [0.996, 1.225, 5.962], [10.416, 8.448, 5.229], [9.292, 5.497, 11.846], [2.024, 6.709, 5.886], [6.22, 2.295, 5.624], [6.49, 9.203, 6.171], [7.465, 2.416, 7.94], [5.609, 8.139, 7.026], [10.227, 7.094, 9.942], [2.268, 9.375, 5.845], [1.726, 2.701, 9.795], [5.518, 10.246, 5.436], [3.928, 5.006, 23.536], [9.817, 1.854, 15.14], [6.412, 10.255, 21.769], [7.887, 3.255, 23.156], [6.071, 1.537, 17.43], [7.025, 7.144, 18.936], [0.128, 6.394, 15.126], [1.162, 3.252, 21.77], [3.93, 8.504, 23.533], [6.409, 3.256, 21.773], [9.135, 3.264, 21.568], [3.93, 1.505, 23.533], [5.489, 5.201, 15.94], [5.297, 5.006, 22.063], [3.888, 10.257, 21.576], [2.337, 3.387, 19.222], [3.197, 5.971, 18.515], [1.162, 6.752, 21.772], [1.488, 1.5, 23.583], [9.182, 1.507, 23.522], [5.607, 10.054, 17.862], [0.049, 5.002, 22.055], [7.492, 0.845, 13.385], [6.742, 8.506, 23.584], [1.487, 5.0, 23.585], [5.241, 1.517, 19.997], [4.944, 7.389, 17.396], [8.188, 9.492, 17.684], [9.244, 10.319, 19.12], [0.052, 8.501, 22.053], [3.884, 6.757, 21.578], [8.083, 4.684, 18.707], [5.237, 4.95, 20.022], [-0.158, 5.071, 19.963], [4.306, 3.236, 19.452], [4.391, 5.41, 13.142], [6.694, 8.402, 16.922], [0.052, 1.501, 22.052], [6.743, 1.504, 23.583], [2.04, 10.163, 15.071], [4.917, 8.596, 20.024], [4.206, 10.368, 19.363], [0.243, 0.294, 15.752], [1.488, 8.503, 23.584], [9.838, 8.442, 19.784], [6.411, 6.755, 21.774], [1.165, 10.252, 21.767], [3.768, 5.975, 16.424], [9.909, 9.259, 14.902], [5.671, 3.464, 17.988], [9.181, 5.007, 23.529], [9.193, 3.129, 19.384], [9.182, 8.504, 23.524], [7.888, 6.753, 23.157], [3.882, 3.26, 21.578], [9.135, 6.756, 21.568], [6.74, 5.005, 23.586], [2.633, 3.251, 23.162], [7.888, 10.253, 23.154], [5.3, 1.504, 22.062], [9.138, 10.256, 21.568], [2.635, 10.251, 23.159], [0.102, 0.247, 17.723], [7.098, 4.554, 16.914], [3.838, 1.643, 18.033], [4.99, 6.795, 19.322], [2.634, 6.751, 23.162], [5.3, 8.505, 22.061], [1.612, 1.622, 18.348], [8.016, 1.567, 18.852], [2.031, 4.866, 16.521], [8.93, 6.662, 19.401], [4.812, 7.519, 13.496], [0.107, 7.616, 12.504], [5.748, 1.123, 12.038], [9.015, 4.58, 15.886], [0.122, 3.307, 17.955], [-0.01, 1.525, 19.918], [7.978, 2.726, 14.135], [-0.315, 6.325, 17.724], [2.303, 10.426, 19.13], [8.249, 9.341, 13.391], [10.303, 1.08, 10.04], [1.333, 5.006, 18.406], [5.757, 3.084, 13.311], [7.975, 6.733, 16.46], [6.415, 8.48, 14.934], [3.287, 7.244, 15.05], [3.848, 0.591, 13.196], [1.288, 8.105, 14.18], [3.397, 1.28, 15.11], [0.626, 3.667, 15.155], [7.301, 2.687, 16.273]]}, "run_times": ["melt and quench of 2 cells with the learned potential PET-MAD, 64 runs (165 atoms): 2,067 to 12,737 s each on 4 vCPUs (AMD EPYC, Intel Xeon).", "r²SCAN relaxation in VASP, 128 runs (165 atoms): 1,001 to 4,158 s each on 16 vCPUs (AMD EPYC, Intel Xeon).", "HSE06 single point in VASP, 4 runs (165 atoms): 1,374 to 1,859 s each on 16 vCPUs (AMD EPYC, Intel Xeon)."]}